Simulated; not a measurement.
{"formula": "Zr4NiRu", "space_group": "I422", "property": "relaxed structure and formation energy", "method": {"name": "r²SCAN", "program": "dft", "known_error": "On alloys and other crystals with few anions or none in our tests, it missed measured formation enthalpies by 0.05 eV per atom and volumes by 1.5% on average. Its competing phases and elements may have used any of our builds. Put on one zero, their energies agreed within 0.13 meV per atom in nine of ten, but about one magnetic run in fifty ended in another state."}, "notes": ["A learned potential took the relaxation's first steps, and DFT finished it. No distortion of lower symmetry was looked for, except any that an order of spins or orbitals brings, so the crystal may be unstable against one.", "The hull is built from a list of measured and predicted phases of these elements, in the same method. Most of those were relaxed by a learned potential and then loosely by DFT, which in a few left the potential's cell as it was.", "In our tests the cohesive energies of 22 transition metals missed by 0.4 eV per atom on average, and a compound carries its elements' errors in proportion.", "The states at the Fermi level are averaged over about 0.1 eV.", "The formation energy is relative to ω-Zr (lower in r²SCAN than its usual form), ferromagnetic fcc Ni and hcp Ru.", "Our list of phases has no other structure of this formula, so none was compared."], "structure": {"cell": {"a": 6.417, "c": 5.63}, "sites": [["Zr", "8j", 0.1727, 0.6727, 0.25], ["Ni", "2a", 0, 0, 0], ["Ru", "2b", 0, 0, 0.5]], "relaxed_in": "r²SCAN", "before_relaxation": {"source": "a calculated one, made by putting other elements into a structure from the Materials Project or the Crystallography Open Database and relaxing it with the learned potential PET-OMat", "space_group": "I422", "cell": {"a": 6.478, "c": 5.514}, "sites": [["Zr", "8j", 0.1676, 0.6676, 0.25], ["Ni", "2a", 0, 0, 0], ["Ru", "2b", 0, 0, 0.5]]}}, "values": {"formation_energy_eV_per_atom": -0.34, "energy_above_hull_meV_per_atom": 53, "cohesive_energy_eV_per_atom": 5.96, "band_gap_eV": 0.0, "states_at_fermi_level_per_eV_per_atom": 1.29, "unenhanced_sommerfeld_coefficient_mJ_per_K2_per_mol_of_atoms": 3.05, "density_g_per_cm3": 7.52, "volume_Å3_per_atom": 19.32, "magnetic_order": "none", "dimensions_of_bonding": 3, "is_polar": false, "nearest_neighbours_Å": {"Zr–Ni": 2.76, "Zr–Ru": 2.76}, "neighbours": {"Zr": "2 Ni at 2.76 Å, 2 Ru at 2.76 Å and 11 Zr at 3.14 to 3.58 Å", "Ni": "8 Zr at 2.76 Å and 2 Ru at 2.82 Å", "Ru": "8 Zr at 2.76 Å and 2 Ni at 2.82 Å"}, "lowest_mixture_of_other_formulas": [{"formula": "Zr2Ni", "space_group": "I4/mcm", "share_of_atoms": 0.5, "formation_energy_eV_per_atom": -0.305, "structure_is_from": "the Materials Project"}, {"formula": "ZrRu", "space_group": "Pm-3m", "share_of_atoms": 0.333, "formation_energy_eV_per_atom": -0.72, "structure_is_from": "the Materials Project"}, {"formula": "Zr", "share_of_atoms": 0.167}], "energy_above_that_mixture_meV_per_atom": 53}, "notes_on_the_results": {"notes": ["No lower state came from starting with parallel or opposed spins."]}, "run_times": {"relaxation_and_ground_state": ["r²SCAN single point, 11 runs: from 10 s (6 atoms, 256 k-points, light settings) to 26 s (6 atoms, 256 k-points, spin-polarised, light settings) on 4 vCPUs (AMD EPYC), summing to 2.9 min.", "r²SCAN relaxation (6 atoms, 7×7×7 k-mesh, 8 steps): 23 s on 4 vCPUs (AMD EPYC).", "r²SCAN single point with band energies (6 atoms, 360 k-points, bands at 163 k-points): 24 s on 4 vCPUs (AMD EPYC).", "Together these used 15 vCPU-minutes."]}}